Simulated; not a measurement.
{"formula": "Pd8PtAl2", "space_group": "C2/m", "property": "Bader charges", "method": {"name": "r²SCAN, with Bader's analysis of the density", "program": "our DFT code", "known_error": "In our tests on over 100 crystals, our DFT code's and VASP's mean charges of an element differed by 0.01 e in the median, and by about 0.3 e at most, in perchlorates, where our DFT code's match a calculation with all the electrons."}, "notes": ["Sites are numbered by element in the order of the structure's list, and are given only where an element's atoms differ by 0.05 e or more.", "A Bader charge is not an oxidation state: in a salt it's usually smaller, and in an alloy it also counts how the atoms share the space.", "Our own script averages the atoms' charges, and gives any maximum of the density on a bond between two like atoms of a non-metal or metalloid to those atoms.", "Electrons between the atoms, as in an electride, count as an atom's unless the density has a maximum there.", "The values leave out spin–orbit coupling."], "structure": {"cell": {"a": 13.686, "b": 3.995, "c": 6.258, "beta": 109.47}, "sites": [["Pd", "4i", 0.1052, 0, 0.4654], ["Pd", "4i", 0.1789, 0, 0.9248], ["Pd", "4i", 0.3472, 0, 0.784], ["Pd", "4i", 0.4567, 0, 0.269], ["Pt", "2a", 0, 0, 0], ["Al", "4i", 0.2817, 0, 0.3434]], "relaxed_in": "r²SCAN", "starting_structure": "a calculated one from the Alexandria database"}, "values": {"mean_charges_e": {"Pd": -0.46, "Pt": -0.28, "Al": 1.97}, "charges_of_unlike_sites_e": {"Pd1": -0.57, "Pd2": -0.42, "Pd3": -0.62, "Pd4": -0.22}, "mean_basin_volumes_Å3": {"Pd": 16.5, "Pt": 17.5, "Al": 5.8}}, "ground_state": {"method": "r²SCAN", "program": "our DFT code", "energy_above_hull_meV_per_atom": 25, "magnetic_order": "none"}, "run_times": {"this_property": ["Our DFT code, r²SCAN single point with Bader charges (11 atoms, 600 k-points): 18 s on 16 vCPUs (AMD EPYC)."]}}